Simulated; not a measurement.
{"property": "core-level binding energies and their shifts (XPS)", "surface": "hydroxylated MgO(111), with 13.1 bridging OH per nm²", "species": "What this step leaves on the surface.", "step": "First ligand exchange, on hydroxylated MgO(111), with 13.1 bridging OH per nm²: HfCl₄ binds at O–H and loses Cl as HCl", "equation": "O–H* + HfCl₄ → O–HfCl₃* + HCl", "notation": "A star marks what is bound to the surface.", "molecules": ["HfCl₄, hafnium tetrachloride", "HCl, hydrogen chloride"], "structure_from": "r²SCAN+rVV10 in our DFT code relaxed it, after a search with a learned potential. In that functional the step's energy is -2.04 eV, where a negative one is downhill. That doesn't show that the step occurs, and the product may have lower forms.", "series": ["Core levels after a step on several surfaces: HfCl₄ binds at X–H and loses Cl as HCl, changing the surface", "Core levels after a step on hydroxylated MgO(111), with 13.1 bridging OH per nm²: MCl₄ binds at O–H and loses Cl as HCl, changing the central atom M", "Core levels after a step on hydroxylated MgO(111), with 13.1 bridging OH per nm²: HfL₄ binds at O–H and loses L as HL, changing the ligand L"], "slab": "The slab was cut from the bulk crystal, with 3 layers of Mg, of which the lowest is held. Both its outer planes are of OH. Here its cell has 48 O, 36 Mg, 23 H, Hf and 3 Cl in all, on 0.91 nm², which makes 1.09 of the added species per nm².", "definition": "A binding energy is the energy that takes one electron out of that atom's core shell, with the other electrons relaxed and the nuclei held, as in the main line of an X-ray photoelectron spectrum (XPS). It counts from the clean face's vacuum level, with the substrate's own lines held where they are on the clean face, as spectra are aligned in practice. A measured spectrum counts from the sample's Fermi level, and so lies several eV lower, so it's the distances between the lines here, the substrate's included, that compare with one. A shift is this line less the other, so that a positive one is a higher binding energy. Its initial-state part is the change in the depth of the shell's Kohn–Sham level without a hole, and its final-state part is the rest, which is negative where the hole is better screened. Satellites, multiplets and vibrations are left out.", "method": "Plane-wave PAW DFT in VASP 6.6.1, in r²SCAN, HSE06 and PBEsol, all on that one structure, with a cutoff of 450 eV, real-space projectors, Gaussian smearing of 0.05 eV, the Γ point, and the Coulomb kernel cut off across the vacuum. The PAW files are O, Mg_GW, H, Hf_sv_GW and Cl_GW. Each energy is the difference of two self-consistent total energies, with and without the hole (ΔSCF). The hole is spherical and has no spin, and the rest of the core is frozen. The runs have no spin. The electron leaves the slab. Our own classical correction turns the thin slab, with a hole in every cell, into a thick solid with one hole. It treats the hole as a charge in a layered dielectric (after Komsa and Pasquarello, Phys. Rev. Lett. 110, 095505, 2013), whose permittivity is the slab's own answer to a field in r²SCAN. With a hole the bands' fillings are held, with few or no empty bands, so VASP's warnings of too few bands and of their order are expected. The energy is minimised until a step gains under 3 meV, or for at most 16 steps (twice, if those still gain over 30), in PBEsol from the ground state's orbitals, and then in each other functional from the last one's. That aims at the state which grows out of the ground state, though where the hole pulls an empty level down, electrons can drift into it. Charges are Bader's, from critic2, and count the hole's own. They're only a rough guide to a shift, since a hole makes its atom's basin swell, and the border between two atoms of one element moves easily. So a species' gain of Bader electrons overstates what the hole draws from the slab, most of all where its atom is bonded to the surface. A bond here is a distance within about 0.4 Å of the sum of two covalent radii.", "scale": "The calculation gives only differences, so each functional is made to match one measured line of each element, which no shift depends on: Hf 4f7/2 at 14.2 eV from the Fermi level in hafnium (as given by the X-Ray Data Booklet), with HSE06 made to match r²SCAN on HfCl4 gas instead; Cl 2p3/2 at 207.39 eV in HCl gas (as given by Beach, 1985); O 1s at 539.9 eV in H2O gas (as given by Ozaki et al., 2016); Mg 2p3/2 at 49.5 eV from the Fermi level in magnesium (as given by the X-Ray Data Booklet), with HSE06 made to match r²SCAN on MgCp2 gas instead. ", "known_errors": "Our lab check was on OH, water and small molecules on oxides, half of them on TiO₂. r²SCAN missed 14 measured shifts between two lines of one element in one sample by 0.30 eV on average, or 11% of their mean size (HSE06 by 0.31 eV and PBEsol by 0.29 eV), and by 1.1 at most, and had the right sign in 14 of the 14 of 0.2 eV or more. It missed 4 distances between lines of unlike elements by 0.34 eV on average, or 0.16% (HSE06 by 0.26 eV and PBEsol by 0.53 eV), and by 0.5 at most. That met our own marks. It had no case like this one, with such a species on this sort of substrate, so these values' errors may be larger. A transition metal's own line in a compound is less sure: r²SCAN missed 6 measured shifts of Ti, Cr, Fe and Co between gases by 0.45 eV on average, or 18% (HSE06 by 0.30 eV). The scale of Hf and Mg is set in a metallic crystal, and carries over to other materials less well. On such scales r²SCAN's binding energies of gases were off from measurements by -0.1 to +0.1 eV for Sn, -1.2 to -0.3 eV for Ti, -1.1 to -0.3 eV for Cr, +0.3 to +0.4 eV for Fe and +0.2 to +0.9 eV for Co (at most 0.3%), and no other element was tested. A distance between such a line and another element's has that error too, and shifts between like compounds should be surer. On the molecules by which we chose the PAW files, r²SCAN's shifts differed on average from those of all-electron PySCF, whose whole core relaxes, by 0.04 eV for Hf (2%; 3 molecules; 0.25 eV in the final-state part alone), 0.09 eV for Cl (3%; 7 molecules; 0.03 eV in the final-state part alone), 0.03 eV for O (2%; 8 molecules; 0.05 eV in the final-state part alone) and 0.29 eV for Mg (12%; 4 molecules; 0.07 eV in the final-state part alone). In tests on a few insulators and semiconductors, a line moved by 0.03 eV on average and 0.16 at most with the holes twice as far apart, at the same coverage (21 holes, in PBEsol); by 0.03 eV on average and 0.10 at most with a thicker slab (9 holes, in PBEsol); by 0.01 eV on average and 0.08 at most with a finer k-mesh (15 holes, in PBEsol); by 0.03 eV on average and 0.13 at most with a cutoff of 600 eV and exact projectors (9 holes, in r²SCAN). Between our thin slabs of one compound, the distance of the substrate's own lines from each other varies by up to about 0.4 eV (0.7 in SrTiO₃). No shift of a surface species from a free molecule was checked against measurements, and such a one also has the error of the face's vacuum level. The lines are for this coverage, and include the field of the species in the other cells. In three PBEsol tests outside metals, a quarter of the coverage moved a line by 0.14 to 0.37 eV, or 14 to 27% of the species' change to the vacuum level. A line also depends on its structure: bonds 0.02 Å shorter moved one molecule's Hf 4f by 0.22 eV.", "substrate": {"about": "Its own lines are of a hole on one atom near the clean slab's middle, which is only 3 Å under its outermost atoms, moved by their initial-state shifts to the mean of that element's atoms there.", "binding_energy_eV": {"Mg 2p3/2": {"r²SCAN": 51.51, "HSE06": 51.55, "PBEsol": 51.35}, "O 1s": {"r²SCAN": 532.23, "HSE06": 532.09, "PBEsol": 532.36}}, "electronic_permittivity_in_the_slab's_middle_in_r²SCAN": 2.9, "change_of_the_vacuum_level_from_the_clean_face's_in_r²SCAN_eV": 3.38}, "lines": [{"line": "Hf 4f7/2", "atom": "Hf1", "which_is": "Hf in Cl3Hf, bonded to 3 Cl, and to 3 O of the surface", "atoms_like_it_with_itself": 1, "bond_lengths_ang": {"Cl": [2.41, 2.41, 2.52], "surface O": [1.93, 2.25, 2.25]}, "height_over_the_clean_face's_outermost_heavy_atom_ang": 1.6, "binding_energy_eV": {"r²SCAN": 19.43, "HSE06": 19.38, "PBEsol": 19.04}, "shifts": [{"from": "free HfCl4's Hf bonded to 4 Cl", "eV": {"r²SCAN": -4.84, "HSE06": -4.89, "PBEsol": -4.85}, "initial-state_part_in_r²SCAN_eV": -3.98, "final-state_part_in_r²SCAN_eV": -0.86}], "in_r²SCAN": {"bader_charge_without_and_with_the_hole_e": [2.5, 2.56], "species'_gain_of_bader_electrons_with_the_hole": 0.42, "correction_for_the_hole's_images_already_included_eV": 3.37}}, {"line": "Cl 2p3/2", "atom": "Cl2", "which_is": "Cl in Cl3Hf, bonded to Hf", "atoms_like_it_with_itself": 3, "bond_lengths_ang": {"Hf": [2.41]}, "hydrogen_bonds": ["accepted from O, 2.24 Å from the H"], "height_over_the_clean_face's_outermost_heavy_atom_ang": 2.9, "binding_energy_eV": {"r²SCAN": 201.33, "HSE06": 201.29, "PBEsol": 201.38}, "shifts": [{"from": "free HfCl4's Cl bonded to Hf", "eV": {"r²SCAN": -4.8, "HSE06": -4.86, "PBEsol": -4.76}, "initial-state_part_in_r²SCAN_eV": -3.98, "final-state_part_in_r²SCAN_eV": -0.82}], "in_r²SCAN": {"bader_charge_without_and_with_the_hole_e": [-0.68, 0.07], "species'_gain_of_bader_electrons_with_the_hole": 0.19, "range_of_the_like_atoms'_initial-state_shifts_from_this_one_eV": [-0.35, 0.0], "correction_for_the_hole's_images_already_included_eV": 3.5}}, {"line": "O 1s", "atom": "O3", "which_is": "surface O bonded to H and 3 Mg, and to Hf of the species", "atoms_like_it_with_itself": 2, "bond_lengths_ang": {"H": [0.97], "Mg": [2.12, 2.14, 2.26], "species Hf": [2.25]}, "height_over_the_clean_face's_outermost_heavy_atom_ang": 0.2, "binding_energy_eV": {"r²SCAN": 534.67, "HSE06": 534.57, "PBEsol": 534.61}, "shifts": [{"from": "the substrate's own line", "eV": {"r²SCAN": 2.44, "HSE06": 2.48, "PBEsol": 2.25}, "initial-state_part_in_r²SCAN_eV": 2.06, "final-state_part_in_r²SCAN_eV": 0.38}], "in_r²SCAN": {"bader_charge_without_and_with_the_hole_e": [-1.43, -0.91], "correction_for_the_hole's_images_already_included_eV": 3.21}}, {"line": "O 1s", "atom": "O4", "which_is": "surface O bonded to 3 Mg, and to Hf of the species", "atoms_like_it_with_itself": 1, "bond_lengths_ang": {"Mg": [2.04, 2.04, 2.11], "species Hf": [1.93]}, "height_over_the_clean_face's_outermost_heavy_atom_ang": 0.1, "binding_energy_eV": {"r²SCAN": 532.57, "HSE06": 532.46, "PBEsol": 532.69}, "shifts": [{"from": "the substrate's own line", "eV": {"r²SCAN": 0.34, "HSE06": 0.37, "PBEsol": 0.33}, "initial-state_part_in_r²SCAN_eV": 0.69, "final-state_part_in_r²SCAN_eV": -0.35}], "in_r²SCAN": {"bader_charge_without_and_with_the_hole_e": [-1.4, -0.82], "correction_for_the_hole's_images_already_included_eV": 3.23}}], "agreement_of_the_functionals": {"shifts_whose_sign_they_agree_on": 4, "shifts_whose_sign_they_disagree_on": 0, "their_mean_span": "0.11 eV, or 3% of the shifts' mean size"}, "clean_face's_top_atoms'_binding_energies_in_r²SCAN_eV": ["O bonded to H and 3 Mg, 0.0 Å deep: 534.41", "O bonded to 6 Mg, 2.3 Å deep: 532.23"], "structure": {"about": "In Å, with z along the outward normal. The atoms with lines are numbered, and the rest of the species and the slab's nearest atoms follow.", "cell_ang": [[10.276, 0.0, 0.0], [-5.138, 8.899, 0.0], [0.0, 0.0, 21.0]], "atoms": ["Hf1 0.00 0.00 0.00", "Cl2 -1.13 -1.69 1.29", "O3 0.63 1.67 -1.37", "O4 0.61 -1.05 -1.50", "Cl 2.03 0.13 1.29", "Cl -1.11 1.93 1.18", "H 0.57 2.41 -0.75", "Mg -1.04 -1.23 -2.69", "Mg 1.59 0.29 -2.69", "Mg 1.52 -2.63 -2.57", "Mg -1.04 1.80 -2.68", "H 3.14 0.27 -0.66", "H -1.80 -2.58 -0.66", "O -1.76 0.30 -1.37", "Mg 1.57 3.26 -2.67", "H -1.81 3.14 -0.63", "H -2.37 0.72 -0.75", "O -0.18 0.31 -3.83", "O -1.86 3.23 -1.59", "O 2.39 -1.19 -3.86", "O -0.16 -2.67 -3.86", "O 3.26 0.30 -1.61", "O -1.89 -2.68 -1.62", "O 0.69 4.66 -1.55", "O -0.15 3.25 -3.84", "O 2.39 1.78 -3.86", "O 3.24 3.23 -1.57", "O 0.68 -4.13 -1.55", "O 3.24 -2.65 -1.55", "H 3.22 3.23 -0.62"]}, "run_times": ["the ground state of a slab in VASP, in PBEsol and then r²SCAN and then HSE06, with its answer to a field (111 atoms): 842 s on 16 vCPUs (AMD EPYC).", "a core hole of a slab in VASP, in PBEsol and then r²SCAN and then HSE06, 4 runs (111 atoms): 308 to 595 s each on 16 vCPUs (AMD EPYC, Intel Xeon)."]}